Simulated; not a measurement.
{"property": "XPS core-level shifts at a defect", "host": "litharge-type SnO", "formula": "SnO", "space_group": "P4/nmm", "defect": "K on a site of Sn next to a vacancy of O", "symbol": "K_Sn–v_O(+1)", "charge": 1, "series": ["Core-level shifts of K in litharge-type SnO", "Core-level shifts of the host's atoms around a guest on a site of Sn next to a vacancy of O in litharge-type SnO"], "method": "Every value is calculated by DFT, and not measured, in the plane-wave PAW program VASP 6.6.1. The cell has 120 sites, on a lattice from r²SCAN in our DFT code, with one mean-value k-point, a cutoff of 410 eV and the PAW files K_sv, O and Sn_d. The start is the lowest state of this charge in an earlier search of many sites, shapes and spins, in r²SCAN and HSE06. Its relaxation is in the meta-GGA r²SCAN, as a closed shell. That state's bonds, charges and core levels are used to choose at most three atoms, within 5.5 Å of the defect. On that structure, r²SCAN, the screened hybrid HSE06 and the GGA PBEsol give each one's binding energy as the difference of two total energies (ΔSCF), without and with a whole core hole. Its electron leaves the cell, the valence electrons relax, and the atoms and the other core electrons are held. The hole has no spin, and there is no spin–orbit coupling. Such an energy holds a constant of the PAW file, so only its shift is given, from a reference in the same supercell. Our own code aligns each cell with the perfect one by its far atoms' core levels, and takes out the potential of a charged defect's images, as Kumagai and Oba's point charges (Phys. Rev. B 89, 195205) in the crystal's calculated static permittivity. Bader charges are from critic2, with the smooth valence density summed in the whole density's basins, so they can differ from all-electron ones. The warm-ups start from neutral atoms' density, which in a charged cell draws a harmless warning from VASP's mixer (BRMIX).", "definitions": "A positive shift is to a higher binding energy. It's that between two peaks of one sample, with one Fermi level, in the limit of few defects. A defect that moves the Fermi level also moves all the peaks together, which isn't counted. A charged defect's own potential is counted, with no screening by free carriers or by a nearby defect of the other sign. The initial-state part is from the Kohn–Sham core level in the ground state, and the screening part is the rest, which is negative where the electrons screen the hole better than at the reference. The final state is the one that an SCF with a closed shell reached, and there are no satellites, widths or intensities. Few atoms lie beside a dilute defect, so a shift doesn't show that its peak could be seen. A small v is a vacancy.", "lab_check": "This method missed its lab check, whose mark was a mean miss of 25%. On 36 shifts of a host's atom with one or two known bonds changed, r²SCAN's mean miss was 0.63 eV, or 56% of the measured shifts' mean size (59% in HSE06 and 52% in PBEsol). Of the 34 that were measured at 0.3 eV or more, it gave 33 the right sign and 1 almost no shift, but it gave the smaller shift of Si–H in silicon the wrong sign. All are lines of O, C, Si, Ge or As, so no metal's line was checked, and none was measured at a lone defect in a bulk crystal. They are of the same bond at a surface, at an interface or in a film, where its strain, screening and charge differ. Our shift was too large in 13 of the 14 where our defect was charged (mostly O–H), and too small in 15 of the 22 where it was neutral. On 6 shifts between two forms of a guest, mostly in heavily doped or implanted samples, r²SCAN's mean miss was 2.55 eV (89%), with every sign right. Most of that miss is from two shifts in SiO₂ between forms of opposite charge, which it made about 2.5 times too large.", "known_error": "In our tests in r²SCAN, a cell about twice as large moved 35 shifts at 16 charged defects by a mean 0.02 eV (1.5% of their mean size) and at most 0.08, and 12 shifts at 6 neutral ones by a mean 0.04 eV (6%) and at most 0.15, at a deep defect in silicon. A cutoff of 600 eV with harder PAW files for the light elements moved 20 shifts by a mean 0.01 eV (0.7%). Like atoms' core levels in the perfect cells differ by up to 0.04 eV, and mostly by under 0.01, so a shift of under 0.1 eV means little. Searching 61 defects again, with three times the random moves, found a lower state at 7 of their 183 stable charges (4%).", "lines": [{"line": "K 2p", "atom": "K1", "which": "the defect's own K", "neighbours_in_r²SCAN": "3 O at 2.60 to 2.62 Å", "Bader_charge_in_r²SCAN_e": 0.81, "against": "the line of K_Sn(-1) in the same crystal", "shift_eV": {"r²SCAN": 0.77, "HSE06": 0.79, "PBEsol": 0.75}, "agreement_between_methods": "The three methods agree on the sign. They span 0.04 eV, or 5% of their mean size.", "parts_in_r²SCAN_eV": {"initial_state": 0.75, "screening": 0.02}, "alignment_and_images_included_in_r²SCAN_eV": 0.28, "reference_sites_in_r²SCAN": [{"neighbours": "4 O at 2.61 to 2.62 Å", "Bader_charge_e": 0.8}]}, {"line": "O 1s", "atom": "O9", "which": "the O whose bonds the defect changes most, or one of several such, which is on or near a site of its own, 2.6 Å from the nearest part of the defect", "neighbours_in_r²SCAN": "3 Sn at 2.13 to 2.18 Å and 1 K at 2.62 Å", "Bader_charge_in_r²SCAN_e": -1.31, "against": "the line of O in the perfect crystal", "shift_eV": {"r²SCAN": -0.12, "HSE06": -0.13, "PBEsol": -0.12}, "agreement_between_methods": "The three methods agree on the sign. They span 0.01 eV, or 8% of their mean size.", "parts_in_r²SCAN_eV": {"initial_state": -0.27, "screening": 0.15}, "alignment_and_images_included_in_r²SCAN_eV": 0.03, "reference_sites_in_r²SCAN": [{"neighbours": "4 Sn at 2.23 Å", "Bader_charge_e": -1.32}]}, {"line": "Sn 3d", "atom": "Sn19", "which": "the Sn whose bonds the defect changes most, or one of several such, which is on or near a site of its own, 4.4 Å from the nearest part of the defect", "neighbours_in_r²SCAN": "4 O at 2.14 to 2.50 Å", "Bader_charge_in_r²SCAN_e": 1.31, "against": "the line of Sn in the perfect crystal", "shift_eV": {"r²SCAN": 0.24, "HSE06": 0.26, "PBEsol": 0.23}, "agreement_between_methods": "The three methods agree on the sign. They span 0.03 eV, or 12% of their mean size.", "parts_in_r²SCAN_eV": {"initial_state": 0.26, "screening": -0.02}, "alignment_and_images_included_in_r²SCAN_eV": 0.01, "reference_sites_in_r²SCAN": [{"neighbours": "4 O at 2.23 Å", "Bader_charge_e": 1.32}]}], "structure_in_r²SCAN": {"shape": "One K lies 0.32 Å from a 4-fold site of Sn, with 3 O at 2.60 to 2.62 Å. A 4-fold site of O is empty, 2.40 Å from the K.", "largest_force_eV_per_Å": 0.04, "triplet_above_the_closed_shell_at_this_structure_and_k_point_eV": 0.79, "nearest_and_most_shifted_atoms": {"columns": "atom, x, y and z (Å from the defect's middle), Bader charge (e), and initial-state shift (eV; K 2p, O 1s and Sn 3d) from its own site in the perfect crystal, or for one of the defect's own atoms from its reference", "rows": ["K1 -0.006 0.949 -0.731 +0.81 +0.75", "O2 1.686 -2.518 0.711 -1.32 +0.19", "O3 -1.650 -2.608 0.720 -1.32 +0.23", "Sn4 0.031 -2.955 -0.559 +1.25 +0.26", "Sn5 2.134 -0.849 2.011 +1.25 +0.25", "Sn6 -2.106 -0.922 2.046 +1.24 +0.22", "O7 2.066 0.927 0.835 -1.31 -0.09", "O8 -2.049 0.845 0.889 -1.31 -0.15", "O9 -0.081 3.026 0.866 -1.31 -0.27", "Sn10 -1.846 -0.904 -3.162 +1.31 +0.13", "Sn11 1.920 -0.899 -3.158 +1.31 +0.15", "Sn12 -1.930 2.850 -3.133 +1.31 +0.16", "Sn13 1.947 2.887 -3.113 +1.31 +0.17", "Sn14 1.842 2.854 1.870 +1.32 +0.02", "Sn15 -1.937 2.816 1.890 +1.33 +0.00", "O16 0.053 -4.743 0.582 -1.31 +0.42", "O17 3.921 -1.005 0.878 -1.31 +0.27", "Sn18 -1.811 -4.690 1.862 +1.31 +0.30", "Sn19 1.859 -4.715 1.891 +1.31 +0.26", "O20 -3.656 -4.609 0.744 -1.31 +0.27"]}, "references": {"K_Sn(-1)": "One K lies 0.31 Å from a 4-fold site of Sn, with 4 O at 2.61 to 2.62 Å."}, "primitive_cell_Å": ["3.8079 0.0000 0.0000", "0.0000 3.8079 0.0000", "0.0000 0.0000 4.9387"], "supercell_matrix": [[-1, -2, 2], [2, 1, 2], [-2, 3, 0]], "nearest_image_Å": 13}, "run_times": ["r²SCAN relaxation in VASP, with core levels and a triplet's single point, 2 runs (119 to 120 atoms): 842 to 932 s each on 16 vCPUs (AMD EPYC).", "r²SCAN relaxation of the perfect cell in VASP, with core levels (120 atoms): 358 s on 16 vCPUs (Intel Xeon).", "r²SCAN single point in VASP, and its Bader charges in critic2, 3 runs (119 to 120 atoms): 309 to 452 s each on 16 vCPUs (AMD EPYC, Intel Xeon).", "r²SCAN single points without a core hole and with each, in VASP, from a semilocal warm-up, 4 runs (119 to 120 atoms): 776 to 2,545 s each on 16 vCPUs (AMD EPYC, Intel Xeon).", "HSE06 single point without a core hole, in VASP, from a semilocal warm-up, 3 runs (119 to 120 atoms): 1,122 to 1,952 s each on 16 vCPUs (AMD EPYC, Intel Xeon).", "HSE06 single point with a core hole, in VASP, from a semilocal warm-up, 6 runs (119 to 120 atoms): 1,313 to 1,562 s each on 16 vCPUs (AMD EPYC, Intel Xeon).", "PBEsol single points without a core hole and with each, in VASP, from a semilocal warm-up, 4 runs (119 to 120 atoms): 269 to 1,210 s each on 16 vCPUs (AMD EPYC, Intel Xeon).", "PBEsol single point without a core hole, in VASP, from a semilocal warm-up (120 atoms): 191 s on 16 vCPUs (AMD EPYC)."]}